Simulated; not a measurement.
{"formula": "DyVB4", "space_group": "Pbam", "property": "optical response and colour of a metal", "method": {"name": "r²SCAN", "program": "our DFT code", "known_error": "In our tests on 21 metals, its reflectance near 633 nm missed the measured one by 4 percentage points in the median, but by 19 to 28 in copper, TiN and AuAl₂, and in an earlier test by 38 in VN."}, "notes": ["The spectrum is that of independent particles, without local fields or spin–orbit coupling. The free electrons' damping isn't calculated, but taken as 0.1 eV. The transitions between bands are smeared by 0.1 eV, and their lifetimes, which would smooth peaks and dips, are left out.", "A reflectance is a flat surface's at normal incidence, and the colour is that of its mirror reflection in daylight. They and ε are means over polarisations. The film is free-standing and has that mean ε, and the sunlight is AM1.5G. The sphere is far smaller than the wavelength, and a value for a range is a mean over photon energy.", "The 4f electrons of Dy are held in the core, so every transition from or to them is missing.", "The lowest plasmon is taken as the first energy at which ε₁ rises through zero with an ε₂ under 2, or under 5 if that zero is sharp. The strongest peak of energy loss can lie far higher. Over 8 eV ε₁ often grazes zero, so the plasmon can be many eV wide, and another zero could have counted. Its energy hasn't been tested against measurement.", "The remaining notes are on the crystal's structure and ground state.", "Dy is calculated as trivalent, with its 4f electrons held in the core, so their moment and levels are left out. Its PAW file is pslibrary's, regenerated with an added f projector that was set by agreement with VASP."], "values": {"unscreened_plasma_energy_of_free_electrons_eV": 1.92, "least_unscreened_plasma_energy_over_polarisations_eV": 1.49, "polarisation_of_plasmon_and_onset": "along c", "lowest_plasmon_eV": 20.13, "interband_onset_eV": null, "reflectance_percent": {"450 nm": 45, "550 nm": 46, "633 nm": 47, "650 nm": 48}, "permittivity_at_633_nm": {"ε1": 5.7, "ε2": 17}, "interband_ε2": {"0.5 eV": 38, "0.75 eV": 29, "1 eV": 28, "1.25 eV": 24, "1.5 eV": 20, "2 eV": 17, "3 eV": 13, "5 eV": 9.5}, "colour_CIELAB": {"L*": 74, "a*": 0, "b*": 1, "C*": 1}, "sunlight_absorbed_by_an_opaque_piece_percent": 50, "daylight_through_a_10_nm_film_percent": 26, "width_of_hyperbolic_range_eV": 0.0, "absorption_of_a_small_sphere_in_water_um2_per_um3": {"400 to 700 nm": 14, "700 to 1350 nm": 5.0}, "mean_interband_ε2_from_800_to_2500_nm": 27}, "structure": {"cell": {"a": 5.997, "b": 11.607, "c": 3.435}, "sites": [["Dy", "4g", 0.124, 0.1515, 0], ["V", "4g", 0.1268, 0.4173, 0], ["B", "4h", 0.0234, 0.6918, 0.5], ["B", "4h", 0.1146, 0.5473, 0.5], ["B", "4h", 0.1362, 0.9675, 0.5], ["B", "4h", 0.2145, 0.8146, 0.5]], "relaxed_in": "r²SCAN", "starting_structure": "a calculated one from the Materials Project"}, "ground_state": {"method": "r²SCAN", "program": "our DFT code", "energy_above_hull_meV_per_atom": 0, "magnetic_order_without_4f_moments": "none"}, "notes_on_the_results": {"notes": ["The free electrons' plasma energy is 1.92 eV (1.5 along a, 1.8 along b and 2.4 along c). The plasmon is given for light polarised along c, where the crystal conducts best. That polarisation's ε₁ first rises through zero at 0.78 eV, but with an ε₂ of 25 that is too damped to count as a plasmon. The lowest zero that is sharp, or has little loss, is the plasmon at 20.13 eV.", "For light polarised along c, the ε₂ of the transitions between bands is already over 1 at 0.3 eV, the lowest energy that is looked at, so no onset is given. A clear window, in which it stays under 1 just above the plasmon, is looked for only where the plasmon lies under 5 eV.", "At 633 nm, depending on the polarisation, it reflects 46% along a, 49% along b and 46% along c, a contrast of 2 points by the unrounded values.", "The absorption of a small sphere of it in water has no strong, clear peak between 0.5 and 5 eV, but rises to 41 μm² per μm³ by 5 eV. The sphere's plasmon needs ε₁ near −3.5 and a small ε₂.", "From 5.24 eV to 8 eV, the highest that is looked at, ε₁ is negative for one polarisation and positive for another, and that is the widest of several such stretches. But to count as hyperbolic it has to be larger in size than ε₂ in both, and no such range is 0.05 eV wide. Within that stretch it comes nearest at 5.63 eV, where ε is 1.7 + 7.9i along a, 2.3 + 7.9i along b and −3.0 + 10i along c."]}, "run_times": {"this_property": ["Our DFT code, r²SCAN single point with independent-particle optics (24 atoms, 252 k-points, 121 empty bands): 17 min on 16 vCPUs (AMD EPYC)."]}}